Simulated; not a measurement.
{"formula": "CuTiS3", "space_group": "Pnma", "property": "electric field gradients and quadrupole couplings", "method": {"name": "r²SCAN", "program": "dft", "known_error": "In our tests on 74 crystals, 83 quadrupole couplings of various elements lay typically 10% from the measured ones, and within 25% four times in five, though small ones can be far off."}, "notes": ["The gradients are for atoms at rest. Vzz is the tensor's principal value of largest size. A coupling is the size of eQVzz/h, for the isotope's tabulated quadrupole moment Q (Stone, IAEA, INDC(NDS)-0833, 2021). A site's number counts its element's sites in the structure's order."], "caution": "Some of these results are doubtful; see the notes after them.", "values": {"sites": {"Cu": {"Vzz_1e21_V_per_m2": -3.09, "asymmetry": 0.55, "Vzz_axis": "at 86° to its shortest bond (to S)", "isotope": "63Cu", "quadrupole_coupling_size_MHz": 16.4, "highest_NQR_line_MHz": 8.61}, "Ti": {"Vzz_1e21_V_per_m2": -1.89, "asymmetry": 0.54, "isotope": "49Ti", "quadrupole_coupling_size_MHz": 11.3, "highest_NQR_line_MHz": 2.34}, "S1": {"Vzz_1e21_V_per_m2": 3.27, "asymmetry": 0.31, "isotope": "33S", "quadrupole_coupling_size_MHz": 5.49, "highest_NQR_line_MHz": 2.79}, "S2": {"Vzz_1e21_V_per_m2": 1.6, "asymmetry": 0.43, "isotope": "33S", "quadrupole_coupling_size_MHz": 2.68, "highest_NQR_line_MHz": 1.38}, "S3": {"Vzz_1e21_V_per_m2": 7.02, "asymmetry": 0.7, "isotope": "33S", "quadrupole_coupling_size_MHz": 11.8, "highest_NQR_line_MHz": 6.35}}}, "structure": {"cell": {"a": 9.51, "b": 3.446, "c": 11.69}, "sites": [["Cu", "4c", 0.2226, 0.25, 0.2103], ["Ti", "4c", 0.3967, 0.25, 0.8799], ["S", "4c", 0.2732, 0.25, 0.3998], ["S", "4c", 0.4159, 0.25, 0.0991], ["S", "4c", 0.4204, 0.25, 0.6792]], "relaxed_in": "r²SCAN", "starting_structure": "a calculated one from the Alexandria database"}, "ground_state": {"method": "r²SCAN", "program": "dft", "energy_above_hull_meV_per_atom": 73, "magnetic_order": "none"}, "notes_on_the_results": {"notes": ["By Löwdin's projections, Cu's d orbitals hold 9.57 electrons, and dxy + dx²−y² − (dxz + dyz)/2 − dz² is −0.06, with z along the axis of Vzz. These counts move charge from anions to cations, so they compare only between sites with like neighbours, and to about 0.03 electron. A positive imbalance makes Vzz more positive, but uneven p orbitals, which aren't counted, often outweigh it.", "At Ti, S1, S2 and S3, a coarser mesh of k-points may change the gradient by up to a quarter, or by 0.04 × 10²¹ V/m² where it is small."]}, "run_times": {"this_property": ["r²SCAN single point with electric field gradients, 2 runs (20 atoms): 13 s (480 k-points) and 18 s (240 k-points) on 16 vCPUs.", "r²SCAN single point (20 atoms, 240 k-points): 14 s on 16 vCPUs (AMD EPYC).", "Together these used 12 vCPU-minutes."]}}